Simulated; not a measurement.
{"formula": "La4RuIr", "space_group": "Cmmm", "property": "optical response and colour of a metal", "method": {"name": "r²SCAN", "program": "dft", "known_error": "In our tests on 21 metals, its reflectance near 633 nm missed the measured one by 4 percentage points in the median, but by 19 to 28 in copper, TiN and AuAl₂, and in an earlier test by 38 in VN."}, "notes": ["The spectrum is that of independent particles, without local fields or spin–orbit coupling. The free electrons' damping isn't calculated, but taken as 0.1 eV. The transitions between bands are smeared by 0.1 eV, and their lifetimes, which would smooth peaks and dips, are left out.", "A reflectance is a flat surface's at normal incidence, and the colour is that of its mirror reflection in daylight. They and ε are means over polarisations. The film is free-standing and has that mean ε, and the sunlight is AM1.5G. The sphere is far smaller than the wavelength, and a value for a range is a mean over photon energy. The dip is the lowest clear local minimum from 390 to 750 nm, and its place is only rough.", "r²SCAN misplaces the f levels of La, so the transitions from or to them are unreliable.", "The lowest plasmon is taken as the first energy at which ε₁ rises through zero with an ε₂ under 2, or under 5 if that zero is sharp. The strongest peak of energy loss can lie far higher. Over 8 eV ε₁ often grazes zero, so the plasmon can be many eV wide, and another zero could have counted. Its energy hasn't been tested against measurement."], "values": {"unscreened_plasma_energy_of_free_electrons_eV": 2.6, "least_unscreened_plasma_energy_over_polarisations_eV": 2.4, "polarisation_of_plasmon_and_onset": "along c", "lowest_plasmon_eV": 10.86, "interband_onset_eV": null, "reflectance_percent": {"450 nm": 46, "550 nm": 51, "633 nm": 54, "650 nm": 55}, "permittivity_at_633_nm": {"ε1": -2.6, "ε2": 18}, "dip_in_reflectance": {"wavelength_nm": 430, "reflectance_percent": 46}, "interband_ε2": {"0.5 eV": 18, "0.75 eV": 31, "1 eV": 31, "1.25 eV": 35, "1.5 eV": 35, "2 eV": 17, "3 eV": 13, "5 eV": 6.7}, "plasmonic_quality_−ε1/ε2_at_633_nm": 0.15, "colour_CIELAB": {"L*": 77, "a*": 1, "b*": 5, "C*": 5}, "sunlight_absorbed_by_an_opaque_piece_percent": 45, "daylight_through_a_10_nm_film_percent": 28, "width_of_hyperbolic_range_eV": 0.0, "absorption_of_a_small_sphere_in_water_um2_per_um3": {"400 to 700 nm": 17, "700 to 1350 nm": 4.0}, "mean_interband_ε2_from_800_to_2500_nm": 31}, "structure": {"cell": {"a": 9.534, "b": 9.586, "c": 4.319}, "sites": [["La", "4g", 0.3005, 0, 0], ["La", "4j", 0, 0.1948, 0.5], ["Ru", "2a", 0, 0, 0], ["Ir", "2c", 0.5, 0, 0.5]], "relaxed_in": "r²SCAN", "starting_structure": "a calculated one from the Alexandria database"}, "ground_state": {"method": "r²SCAN", "program": "dft", "energy_above_hull_meV_per_atom": 18, "magnetic_order": "none"}, "notes_on_the_results": {"notes": ["The free electrons' plasma energy is 2.60 eV (2.4 along a, 2.5 along b and 2.9 along c). The plasmon is given for light polarised along c, where the crystal conducts best. That polarisation's ε₁ first rises through zero at 0.38 eV, but with an ε₂ of 27 that is too damped to count as a plasmon. The lowest zero that is sharp, or has little loss, is the plasmon at 10.86 eV.", "Up to 8 eV, the mean ε₂ of the transitions between bands has a local peak of 36 at 1.4 eV. For light polarised along c, the ε₂ of the transitions between bands is already over 1 at 0.3 eV, the lowest energy that is looked at, so no onset is given. A clear window, in which it stays under 1 just above the plasmon, is looked for only where the plasmon lies under 5 eV.", "At 633 nm, by axis, ε is −4.6 + 22i along a, −3.7 + 20i along b and 0.53 + 12i along c. Depending on the polarisation, it reflects 59% along a, 57% along b and 44% along c, a contrast of 15 points.", "The absorption of a small sphere of it in water has no strong, clear peak between 0.5 and 5 eV, but rises to 78 μm² per μm³ by 5 eV. The sphere's plasmon needs ε₁ near −3.5 and a small ε₂.", "From 1.95 eV to 3.71 eV, ε₁ is negative for one polarisation and positive for another, and that is the widest of several such stretches. But to count as hyperbolic it has to be larger in size than ε₂ in both, and no such range is 0.05 eV wide. Within that stretch it comes nearest at 3.52 eV, where ε is −2.7 + 12i along a, −0.73 + 10i along b and 3.6 + 14i along c."]}, "run_times": {"this_property": ["r²SCAN single point with independent-particle optics (6 atoms, 300 k-points, 150-point k-mesh for the optics, 152 bands, k·p interpolation between the k-points): 96 s on 4 vCPUs (AMD EPYC)."]}}